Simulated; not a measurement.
{"formula": "BaTbMn2O5", "space_group": "P4/nmm", "property": "magnetic ground state among collinear orders", "method": {"name": "r²SCAN+U (U = 1.7 eV on Mn)", "program": "our DFT code", "known_error": "On oxides and halides with a U in our tests, it told rightly whether a magnet has a net moment or is an antiferromagnet in 158 of 184, missed measured ordered moments by 0.3 μB on average, and gave an order to 10 of 11 that really have none. Its competing phases and elements may have used one too. Put on one zero, their energies agreed within 0.13 meV per atom in nine of ten, but about one magnetic run in fifty ended in another state."}, "notes": ["The moments are spins alone, and a site's is that within a sphere whose radius is about 0.4 of its atom's shortest bond.", "A label such as Mn1 counts that element's sites, in the structure's order.", "Tb is calculated as trivalent, with its 4f electrons held in the core, so their moment and levels are left out. Its PAW file is pslibrary's, regenerated with an added f projector that was set by agreement with VASP."], "caution": "Some of these results are doubtful; see the notes after them.", "structure": {"origin_choice": 2, "cell": {"a": 5.571, "c": 7.615}, "sites": [["Ba", "2a", 0.75, 0.25, 0], ["Tb", "2b", 0.75, 0.25, 0.5], ["Mn", "2c", 0.25, 0.25, 0.2602], ["Mn", "2c", 0.25, 0.25, 0.7259], ["O", "2c", 0.25, 0.25, 0.9953], ["O", "8j", 0.0063, 0.0063, 0.685]], "relaxed_in": "r²SCAN+U (U = 1.7 eV on Mn)", "starting_structure": "a calculated one from the Materials Project"}, "values": {"magnetic_order_without_4f_moments": "antiferromagnetic", "kind_of_order_is_decided_in_this_method": false, "net_moment_without_4f_moments_μB_per_formula_unit": 0.0, "site_moments_without_4f_moments_μB": {"Mn1": [3.87, -3.87], "Mn2": [3.4, -3.4]}, "list_of_orders": [{"order": "the ground state's order (spins opposed in all of the Mn1–Mn2 pairs at 3.61 Å, none at 3.94 Å, all at 4.10 Å, none of the Mn1–Mn1 pairs at 5.57 Å and all at 5.59 Å)", "energy_meV_per_magnetic_atom": -73}, {"order": "spins opposed in all of the Mn1–Mn2 pairs at 3.61 Å, half at 3.94 Å, all at 4.10 Å, half of the Mn1–Mn1 pairs at 5.57 Å and half at 5.59 Å", "energy_meV_per_magnetic_atom": -56}, {"order": "spins opposed in all of the Mn1–Mn2 pairs at 3.61 Å, half at 3.94 Å, all at 4.10 Å, all of the Mn1–Mn1 pairs at 5.57 Å and half at 5.59 Å", "energy_meV_per_magnetic_atom": -53}, {"order": "spins opposed in all of the Mn1–Mn2 pairs at 3.61 Å, all at 3.94 Å, all at 4.10 Å, none of the Mn1–Mn1 pairs at 5.57 Å and none at 5.59 Å", "energy_meV_per_magnetic_atom": -23}, {"order": "parallel spins", "energy_meV_per_magnetic_atom": 0}]}, "ground_state": {"method": "r²SCAN+U", "program": "our DFT code", "energy_above_hull_meV_per_atom": 0}, "notes_on_the_results": {"notes": ["By their coarse meshes of k-points, the list's energies can be several meV off.", "Spins are opposed in all of the Mn1–Mn2 pairs at 3.55 Å and in none at 3.94 Å. The spins form alternating (001) layers, 3.5 to 4.1 Å apart. The pairs that O bridges at over 140° are Mn–O–Mn at 3.94 Å (159°), all parallel; and Mn–O–Mn at 4.07 Å (180°), all opposed.", "This is the lowest state found from 18 collinear starts. The list's distances and energies, per Mn, are from rougher runs with fewer k-points, on the structure relaxed from parallel spins. With the two compared states relaxed and with the full k-points, this state lies 78 meV per Mn below parallel spins. The list leaves out further states, from −41 up.", "The Mn ions lie on a symmetry axis and, by a rough count from the net moment, may have their d level partly filled, and no run started from a Jahn–Teller distortion that alternates from ion to ion. So r²SCAN+U could have missed a gap that needs such a distortion, or an order of the orbitals or charges.", "The electrons with a U may settle in several states, and this is the lowest that a search found in this cell.", "The crystal comes out as a metal with its U, which suits insulators: a U favours moments, and an order of charges or orbitals that would open a gap can be missed."]}}